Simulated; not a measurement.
{"formula": "SrCmVO4", "space_group": "Aem2", "property": "relaxed structure and formation energy", "method": {"name": "r²SCAN+U (U = 1 eV on V)", "program": "dft", "known_error": "On oxides and halides with a U in our tests, it missed measured formation enthalpies by 0.03 eV per atom and volumes by 1% on average."}, "notes": ["DFT took every step of the relaxation. No distortion of lower symmetry was looked for, except any that an order of spins or orbitals brings, so the crystal may be unstable against one.", "The values with spin–orbit coupling rest on a further run, with no atom moved and the spins started along c. All the others leave it out. With Pa to Cm we haven't tested the coupling's effect on the formation energy against measurement, and it can differ much between functionals and between programs.", "The hull is built from a list of measured and predicted phases of these elements, in the same method. Most of those were relaxed by a learned potential and then loosely by DFT, which in a few left the potential's cell as it was.", "The energies of the metals with a U, and of O₂, F₂ and Cl₂, each have a shift that is fitted to measured formation enthalpies.", "The density takes Cm's mass number as 247.", "A label such as O1 counts that element's sites, in the structure's order.", "Nearly all the compounds of Cm from which the hull is built are copies of like elements' compounds, so a missing competing phase is likelier than usual.", "Curium has no stable isotope, so this crystal is radioactive.", "In our tests on oxides, the gap in r²SCAN with a U missed measured ones by 0.5 eV on average, and was about as often too wide as too narrow.", "r²SCAN+U can choose the wrong magnetic order, or give one to a crystal that really has none."], "caution": "Some of these results are doubtful; see the notes after them.", "structure": {"cell": {"a": 5.581, "b": 5.412, "c": 12.285}, "sites": [["Sr", "4c", 0.24, 0.25, 0], ["Cm", "4c", 0.2714, 0.25, 0.286], ["V", "4c", 0.2506, 0.25, 0.643], ["O", "4a", 0, 0, 0.1667], ["O", "4b", 0.5, 0, 0.1356], ["O", "4c", 0.2154, 0.25, 0.4695], ["O", "4c", 0.3121, 0.25, 0.8091]], "relaxed_in": "r²SCAN+U (U = 1 eV on V)", "before_relaxation": {"source": "a guess, made by putting other elements into another crystal's structure, with its cell estimated from like compounds, by learned potentials and a fit to DFT's volumes", "space_group": "Aem2", "cell": {"a": 5.496, "b": 5.407, "c": 12.372}, "sites": [["Sr", "4c", 0.2416, 0.25, 0], ["Cm", "4c", 0.2719, 0.25, 0.2885], ["V", "4c", 0.2502, 0.25, 0.6456], ["O", "4a", 0, 0, 0.1753], ["O", "4b", 0.5, 0, 0.1362], ["O", "4c", 0.2064, 0.25, 0.4686], ["O", "4c", 0.3229, 0.25, 0.812]]}}, "values": {"formation_energy_eV_per_atom": -3.126, "energy_above_hull_meV_per_atom": 0, "band_gap_eV": 0.94, "gap_is_direct": false, "least_direct_gap_eV": 1.07, "density_g_per_cm3": 8.05, "volume_Å3_per_atom": 13.25, "magnetic_order": "ferrimagnetic", "kind_of_order_is_decided_in_this_method": true, "net_moment_μB_per_formula_unit": 5.0, "formation_energy_with_spin_orbit_eV_per_atom": -3.115, "band_gap_with_spin_orbit_eV": 0.94, "dimensions_of_bonding": 3, "is_polar": true, "nearest_neighbours_Å": {"V–O": 1.94, "Cm–O": 2.28, "Sr–O": 2.38}, "neighbours": {"Sr": "9 O at 2.38 to 3.06 Å", "Cm": "8 O at 2.28 to 2.73 Å [1 more O at 3.27 Å]", "V": "6 O at 1.94 to 2.14 Å [VO₆ octahedron, uneven bonds, angles 86 to 95°]", "O1 and O2": "2 V at 1.94 to 1.97 Å (163 to 175° apart), 2 Cm at 2.50 to 2.62 Å and 2 Sr at 2.59 to 2.80 Å", "O3": "1 V at 2.14 Å, 1 Cm at 2.28 Å and 4 Sr (1 at 2.57, 2 at 2.74 and 1 at 3.06 Å)", "O4": "1 V at 2.07 Å, 3 Cm (1 at 2.34 and 2 at 2.73 Å) and 1 Sr at 2.38 Å"}, "shortest_distances_of_other_pairs_Å": {"Cm–V": 3.19, "Sr–V": 3.23, "Sr–Cm": 3.52, "Cm–Cm": 3.72, "Sr–Sr": 3.81, "V–V": 3.88}, "lowest_mixture_of_other_formulas": [{"formula": "Sr3V2O6", "space_group": "R-3c", "share_of_atoms": 0.524, "formation_energy_eV_per_atom": -2.885, "structure_is_by_analogy": true}, {"formula": "Cm2O3", "space_group": "Ia-3", "share_of_atoms": 0.238, "formation_energy_eV_per_atom": -3.588, "structure_is_by_analogy": true}, {"formula": "CmVO3", "space_group": "Pnma", "share_of_atoms": 0.238, "formation_energy_eV_per_atom": -3.137, "structure_is_by_analogy": true}], "energy_above_that_mixture_meV_per_atom": -13}, "notes_on_the_results": {"notes": ["Through its 9 O, Sr shares faces with 4 Sr, 1 Cm and 4 V, edges with 3 Cm, and corners with 4 Sr, 5 Cm and 1 V. Through its 8 O, Cm shares faces with 1 Sr, 2 Cm and 3 V, edges with 3 Sr and 1 V, and corners with 5 Sr, 4 Cm and 1 V. Through its 6 O, V shares faces with 4 Sr and 3 Cm, an edge with 1 Cm, and corners with 1 Sr, 1 Cm and 4 V (V–O–V 163 to 175°).", "The formation energy is relative to fcc Sr (ferromagnetic in r²SCAN, unlike the real metal; the moments lower that metal by about 8 meV per Sr atom), antiferromagnetic distorted double hcp Cm, V's fitted energy and O₂'s fitted energy.", "Another structure of this formula, one built by analogy with a form of SrNdVO₄, in space group I4mm, lies 15 meV per atom above the crystal.", "The relaxed crystal is itself among the listed phases, one built by analogy with a form of SrLaVO₄.", "Occupations of the d shells' natural orbitals, out of 1 for each spin, with U = 1 eV on V: V, majority 0.97, 0.94, 0.27, 0.23, 0.21 and minority 0.23, 0.21, 0.11, 0.09 × 2.", "The electrons with a U may settle in several states, and this is the lowest that a search found in this cell.", "The band gap is indirect, from the zone-boundary point k = (0, 0, 1) to a point near k = (0.35, 0, 1). Both edges of the gap belong to the minority spin. The least direct gap within one spin lies at a point near k = (0.21, 0, 1). Here k is in the reciprocal axes of the conventional cell."]}, "run_times": {"relaxation_and_ground_state": ["r²SCAN+U single point, 15 runs (spin-polarised): from 25 s (14 atoms, 36 k-points, light settings) to 2.0 min (28 atoms, 36 k-points, light settings) on 4 vCPUs (Intel Xeon), summing to 17 min.", "r²SCAN+U single point, 13 runs (spin-polarised): from 21 s to 79 s (both of those: 28 atoms, 48 k-points, light settings) on 16 vCPUs, summing to 9.3 min.", "r²SCAN+U search for the lowest filling of the orbitals, 2 runs (14 atoms, 3×3×3 k-mesh, spin-polarised, light settings): 32 s to 1.8 min each on 4 vCPUs (Intel Xeon).", "r²SCAN+U relaxation, 4 runs (spin-polarised): from 93 s (14 atoms, 120 k-points, 7 steps) to 3.7 min (28 atoms, 60 k-points, 7 steps) on 16 vCPUs, summing to 10 min.", "r²SCAN+U single point with band energies, 2 runs (14 atoms, 240 k-points, spin-polarised): 63 s (bands at 26 k-points) and 93 s (bands at 128 k-points) on 16 vCPUs (Intel Xeon).", "r²SCAN+U single point with band energies (14 atoms, 72 k-points, bands at 16 k-points, spin-polarised): 77 s on 4 vCPUs (Intel Xeon).", "r²SCAN+U+SOC single point with band energies (14 atoms, 72 k-points, bands at 16 k-points): 1.8 min on 16 vCPUs (Intel Xeon).", "Together these used 7.7 vCPU-hours."]}}